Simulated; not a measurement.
{"formula": "Pd3Cu2Al", "space_group": "Cmmm", "property": "electric field gradients and quadrupole couplings", "method": {"name": "r²SCAN", "program": "our DFT code", "known_error": "In our tests on 74 crystals, 83 quadrupole couplings of various elements lay typically 10% from the measured ones, and within 25% four times in five, though small ones can be far off."}, "notes": ["The gradients are for atoms at rest. Vzz is the tensor's principal value of largest size. A coupling is the size of eQVzz/h, for the isotope's tabulated quadrupole moment Q (Stone, IAEA, INDC(NDS)-0833, 2021). A site's number counts its element's sites in the structure's order."], "caution": "Some of these results are doubtful; see the notes after them.", "structure": {"cell": {"a": 4.273, "b": 12.813, "c": 5.882}, "sites": [["Pd", "4k", 0, 0, 0.2498], ["Pd", "8n", 0, 0.3308, 0.2542], ["Cu", "2b", 0.5, 0, 0], ["Cu", "2c", 0.5, 0, 0.5], ["Cu", "4i", 0, 0.166, 0], ["Al", "4j", 0, 0.1621, 0.5]], "relaxed_in": "r²SCAN", "starting_structure": "a calculated one from the Alexandria database"}, "values": {"sites": {"Pd1": {"Vzz_1e21_V_per_m2": 3.51, "asymmetry": 0.17, "isotope": "105Pd", "quadrupole_coupling_size_MHz": 55.9, "highest_NQR_line_MHz": 16.7}, "Pd2": {"Vzz_1e21_V_per_m2": -2.56, "asymmetry": 0.16, "isotope": "105Pd", "quadrupole_coupling_size_MHz": 40.9, "highest_NQR_line_MHz": 12.2}, "Cu1": {"Vzz_1e21_V_per_m2": -0.43, "asymmetry": 0.89, "Vzz_axis": "along a", "isotope": "63Cu", "quadrupole_coupling_size_MHz": 2.29, "highest_NQR_line_MHz": 1.28}, "Cu2": {"Vzz_1e21_V_per_m2": -0.74, "asymmetry": 0.7, "Vzz_axis": "along c", "isotope": "63Cu", "quadrupole_coupling_size_MHz": 3.95, "highest_NQR_line_MHz": 2.13}, "Cu3": {"Vzz_1e21_V_per_m2": 0.99, "asymmetry": 0.42, "Vzz_axis": "along c", "isotope": "63Cu", "quadrupole_coupling_size_MHz": 5.29, "highest_NQR_line_MHz": 2.72}, "Al": {"Vzz_1e21_V_per_m2": 0.05, "asymmetry": 0.78, "isotope": "27Al", "quadrupole_coupling_size_MHz": 0.173, "highest_NQR_line_MHz": 0.048}}}, "ground_state": {"method": "r²SCAN", "program": "our DFT code", "energy_above_hull_meV_per_atom": 8, "magnetic_order": "none"}, "notes_on_the_results": {"notes": ["At Cu2, a coarser mesh of k-points changes the gradient by 14%.", "By Löwdin's projections, Cu1's d orbitals hold 9.80 electrons, and dxy + dx²−y² − (dxz + dyz)/2 − dz² is +0.01, with z along the axis of Vzz; Cu2's d orbitals hold 9.77 electrons, and dxy + dx²−y² − (dxz + dyz)/2 − dz² is −0.03, with z along the axis of Vzz; Cu3's d orbitals hold 9.79 electrons, and dxy + dx²−y² − (dxz + dyz)/2 − dz² is +0.03, with z along the axis of Vzz. These counts move charge from anions to cations, so they compare only between sites with like neighbours, and to about 0.03 electron. A positive imbalance makes Vzz more positive, but uneven p orbitals, which aren't counted, often outweigh it.", "The gradient at Pd1 and Pd2 is what is left of large parts that cancel. In our repeats of gradients over 0.3 × 10²¹ V/m² that passed our other checks, our DFT code's and VASP's sizes differed by over a quarter at 3 of 36 sites of Pd and 12 of 55 of Pt.", "At Pd1, Pd2 and Al, a coarser mesh of k-points may change the gradient by up to a quarter, or by 0.04 × 10²¹ V/m² where it is small.", "Where the asymmetry is near 1, Vzz's sign and axis say little."]}, "run_times": {"this_property": ["Our DFT code, r²SCAN single point with electric field gradients (12 atoms, 1,152 k-points): 20 s on 16 vCPUs (AMD EPYC).", "Our DFT code, r²SCAN single point with electric field gradients (12 atoms, 540 k-points): 41 s on 4 vCPUs (AMD EPYC).", "Our DFT code, r²SCAN single point (12 atoms, 540 k-points): 53 s on 4 vCPUs (AMD EPYC).", "Together these used 12 vCPU-minutes."]}}